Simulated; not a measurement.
{"property": "segregation of a dopant, solute or vacancy to a planar fault", "host": "Cu", "host_structure": "fcc", "fault": "intrinsic stacking fault on (1 1 1)", "guest": "Sc on a site of Cu", "series": ["Guests on sites of Cu at the intrinsic stacking fault on (1 1 1) in fcc Cu"], "definition": "A segregation energy is that of the cell with the guest at a site, less that with it at the reference, 11.4 Å from the fault's middle. A negative one means that the fault binds the guest.", "method": "r²SCAN, with plane waves and PAW, in a fixed periodic cell of 132 sites, in which the faults lie 23 Å apart and the guest 8.8 Å from its images. The learned potential PET-MAD, which knows no charge, relaxed 15 starts, with the guest or its neighbours pushed off each site. r²SCAN relaxed every atom, from each ideal site, keeping each start's symmetry. The plane waves faded out smoothly about a cutoff of 450 eV, with Gaussian smearing of 0.2 eV, and energies are taken to zero width. It was relaxed on 4×4×1 k-points, and its energy is on 7×7×2. The DFT code's search for lower electronic states ran on each final structure, on the coarser mesh, and included magnetic ones. PBEsol and RPBE repeated the main sites as single points on r²SCAN's structures, at 360 and 360 eV. The structures were scaled by 0.997 for PBEsol and 1.027 for RPBE, which brings the pure host to that functional's own volume. There is no spin–orbit coupling, and no vibration or temperature. Neighbours are listed out to 3.08 Å, or to 1.22 times the nearest one's distance if that is more.", "known_errors": "No segregation energy has been checked directly. The changes that they imply in an intrinsic fault's energy missed their check against four measured alloys of Cu and Ag, with 5 to 10% of solute: all fell, as measured, but the median error was 75% (8 mJ/m²), and the three of Cu fell too far. Wider or longer cells, or denser k-meshes, moved the energies of ten substitutional solutes in nonmagnetic elemental metals by 0.005 eV (5%) on average, and at most by 0.02. Larger cells weren't tried in compounds. A search with three times the starts and no symmetry changed one of 13 cases drawn at random, none of them an interstitial, by over 0.01 eV. That was Ni in TiN, by 0.06, which can leave its site in several directions. A metal's expansion is an estimate, corrected by the finer mesh's stress and a guessed stiffness, and can differ by 0.05 Å from its relaxed structure's.", "segregation_energy_on_the_site_nearest_the_fault's_middle_eV": {"r2SCAN": -0.049, "PBEsol": -0.045, "RPBE": -0.039}, "agreement": "The methods agree on the sign. They span 0.01, or 23% of their mean size.", "sites": [{"height_ang": -1.04, "segregation_energy_eV": {"r2SCAN": -0.049, "PBEsol": -0.045, "RPBE": -0.039}, "r2SCAN": {"without_the_guest": {"stacking": "hexagonal", "neighbours_ang": "9 Cu at 2.529, 3 Cu at 2.535", "bader_charge_e": 0.0}, "neighbours_ang": "6 Cu at 2.604, 3 Cu at 2.623, 3 Cu at 2.633", "move_off_the_site_ang": 0.01, "bader_charge_e": 1.52, "segregation_on_the_coarser_mesh_eV": -0.034}}, {"height_ang": -3.1, "segregation_energy_eV": {"r2SCAN": -0.028, "PBEsol": -0.028, "RPBE": -0.019}, "r2SCAN": {"without_the_guest": {"stacking": "cubic", "neighbours_ang": "12 Cu at 2.528", "bader_charge_e": 0.0}, "neighbours_ang": "6 Cu at 2.602, 3 Cu at 2.619, 3 Cu at 2.629", "move_off_the_site_ang": 0.01, "bader_charge_e": 1.51, "segregation_on_the_coarser_mesh_eV": -0.024}}, {"height_ang": -5.17, "segregation_energy_eV": {"r2SCAN": -0.005}, "r2SCAN": {"without_the_guest": {"stacking": "cubic", "neighbours_ang": "12 Cu at 2.528", "bader_charge_e": 0.0}, "neighbours_ang": "6 Cu at 2.602, 6 Cu at 2.624", "move_off_the_site_ang": 0.0, "bader_charge_e": 1.51, "segregation_on_the_coarser_mesh_eV": 0.007}}, {"height_ang": -9.3, "segregation_energy_eV": {"r2SCAN": -0.003}, "r2SCAN": {"without_the_guest": {"stacking": "cubic", "neighbours_ang": "12 Cu at 2.528", "bader_charge_e": 0.0}, "neighbours_ang": "6 Cu at 2.602, 6 Cu at 2.624", "move_off_the_site_ang": 0.0, "bader_charge_e": 1.51, "segregation_on_the_coarser_mesh_eV": -0.002}}, {"height_ang": 11.36, "role": "the reference", "stands_at_eV": 0.0, "r2SCAN": {"without_the_guest": {"stacking": "cubic", "neighbours_ang": "12 Cu at 2.528", "bader_charge_e": 0.0}, "neighbours_ang": "6 Cu at 2.602, 6 Cu at 2.624", "move_off_the_site_ang": 0.0, "bader_charge_e": 1.51}}], "change_in_the_fault's_energy_for_each_percent_of_those_sites_mJ_per_m2": {"about": "It's an estimate for dilute guests spread at random, with no segregation. One part sums the energies on the 6 atomic planes of Cu nearest the fault, and is uncertain by about 0.9, from the reference alone. The other is from the fault's own stress, as each per cent changes the lattice by +0.275%, taken as alike along all axes.", "r2SCAN": -3.8, "its_parts": {"from_the_sites": -4.7, "from_the_lattice": 0.9}}, "relaxation_volume_at_the_reference_from_the_cell's_pressure_r2SCAN_ang3": 9.4, "clean_fault_r2SCAN": {"energy_mJ_per_m2": 50.4, "expansion_along_the_normal_ang": 0.01, "volume_for_each_site_ang3": 11.43}, "perfect_crystal_r2SCAN": {"space_group": "Fm-3m (225)", "unstrained_cell_to_which_the_indices_refer": {"a_ang": 3.576, "b_ang": 3.576, "c_ang": 3.576, "alpha": 90.0, "beta": 90.0, "gamma": 90.0}, "bulk_modulus_at_fixed_shape_and_sites_GPa": 162}, "structures_r2SCAN": {"about": "The atoms are those nearest the guest, in Å from it, with z along the fault's normal.", "cell_ang": [[7.585, -4.379, 0.0], [0.0, 8.759, 0.0], [0.0, 0.0, 22.719]], "at_a_height_of_-1.04_ang": ["Sc 0.000 0.000 0.000", "Cu 1.322 2.244 -0.012", "Cu 2.604 0.023 -0.012", "Cu -1.282 -2.267 -0.012", "Cu 1.282 -2.267 -0.012", "Cu -2.604 0.023 -0.012", "Cu -1.322 2.244 -0.012", "Cu 1.311 0.757 2.142", "Cu 0.000 -1.514 2.142", "Cu -1.311 0.757 2.142", "Cu 1.305 0.753 -2.160", "Cu 0.000 -1.506 -2.160", "Cu -1.305 0.753 -2.160", "Cu -2.500 -1.443 2.063", "Cu 2.500 -1.443 2.063", "Cu 0.000 2.887 2.063", "Cu -2.500 -1.443 -2.073", "Cu 2.500 -1.443 -2.073", "Cu 0.000 2.886 -2.073", "Cu 0.000 0.000 4.156", "Cu -3.776 -2.180 -0.010", "Cu 0.000 4.360 -0.010", "Cu 3.776 -2.180 -0.010", "Cu 1.262 -3.673 2.081", "Cu -2.550 2.930 2.081", "Cu 1.258 -3.675 -2.097", "Cu -2.553 2.927 -2.097", "Cu -1.265 -0.730 -4.179", "Cu 0.000 1.461 -4.179", "Cu 1.265 -0.730 -4.179"], "at_the_reference": ["Sc 0.000 0.000 0.000", "Cu 1.301 2.253 0.000", "Cu 2.602 0.000 0.000", "Cu -1.301 -2.253 0.000", "Cu 1.301 -2.253 0.000", "Cu -2.602 0.000 0.000", "Cu -1.301 2.253 0.000", "Cu 1.306 0.754 -2.147", "Cu -1.306 -0.754 2.147", "Cu 1.306 -0.754 2.147", "Cu 0.000 -1.508 -2.147", "Cu 0.000 1.508 2.147", "Cu -1.306 0.754 -2.147", "Cu 2.507 1.447 2.066", "Cu -2.507 -1.447 -2.066", "Cu 0.000 -2.894 2.066", "Cu 2.507 -1.447 -2.066", "Cu -2.507 1.447 2.066", "Cu 0.000 2.894 -2.066", "Cu 3.793 2.190 0.000", "Cu 0.000 4.379 0.000", "Cu 3.793 -2.190 0.000", "Cu 2.548 -2.927 2.081", "Cu 1.261 -3.671 -2.081", "Cu -1.261 3.671 2.081", "Cu -2.548 2.927 -2.081", "Cu 1.265 0.730 4.165", "Cu -1.265 -0.730 -4.165", "Cu 0.000 -1.461 4.165", "Cu 1.265 -0.730 -4.165"]}, "run_times": ["r²SCAN relaxation of the perfect crystal, in the DFT code (1 atoms): 12 s on 8 vCPUs (AMD EPYC).", "r²SCAN relaxation of a fault, with single points of it and of the perfect crystal, in the DFT code (11 atoms): 221 s on 16 vCPUs (AMD EPYC).", "a search of a guest's sites and forms on the learned potential PET-MAD (132 atoms): 75 s on 16 vCPUs (AMD EPYC).", "r²SCAN runs of the wide cell without a guest, in the DFT code, 2 runs (132 atoms): 74 to 160 s each on 16 vCPUs (AMD EPYC).", "r²SCAN relaxation and single point of a guest at one site, in the DFT code, 5 runs (132 atoms): 607 to 1,244 s each on 16 vCPUs (AMD EPYC).", "PBEsol search for the perfect crystal's volume, in the DFT code (1 atoms): 4 s on 8 vCPUs (AMD EPYC).", "PBEsol single points on r²SCAN's structures, in the DFT code, 3 runs (132 atoms): 299 to 383 s each on 16 vCPUs (AMD EPYC).", "RPBE search for the perfect crystal's volume, in the DFT code (1 atoms): 6 s on 8 vCPUs (AMD EPYC).", "RPBE single points on r²SCAN's structures, in the DFT code, 3 runs (132 atoms): 365 to 463 s each on 16 vCPUs (AMD EPYC)."]}